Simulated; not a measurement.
{"formula": "CaAuAl", "space_group": "Pnma", "property": "electric field gradients and quadrupole couplings", "method": {"name": "r²SCAN", "program": "dft", "known_error": "These runs use's own PAW data, which differ from the ground state's."}, "notes": ["The gradients are for atoms at rest. Vzz is the tensor's principal value of largest size. A coupling is the size of eQVzz/h, for the isotope's tabulated quadrupole moment Q (Stone, IAEA, INDC(NDS)-0833, 2021).", "Spin–orbit coupling is left out, which can move the gradients at and beside Au. In our tests it moved some heavy elements' by next to nothing, and Bi's in Bi₂Se₃ by over half."], "caution": "Some of these results are doubtful; see the notes after them.", "structure": {"cell": {"a": 7.288, "b": 4.511, "c": 7.755}, "sites": [["Ca", "4c", 0.0162, 0.25, 0.1808], ["Au", "4c", 0.291, 0.25, 0.884], ["Al", "4c", 0.1513, 0.25, 0.5663]], "relaxed_in": "r²SCAN", "starting_structure": "a calculated one from the Materials Project"}, "values": {"sites": {"Ca": {"Vzz_1e21_V_per_m2": 1.9, "asymmetry": 0.2, "isotope": "43Ca", "quadrupole_coupling_size_MHz": 1.88, "highest_NQR_line_MHz": 0.401}, "Au": {"Vzz_1e21_V_per_m2": 23.6, "asymmetry": 0.27, "Vzz_axis": "at 46° to its shortest bond (to Al)", "isotope": "197Au", "quadrupole_coupling_size_MHz": 312, "highest_NQR_line_MHz": 158}, "Al": {"Vzz_1e21_V_per_m2": -0.89, "asymmetry": 0.78, "isotope": "27Al", "quadrupole_coupling_size_MHz": 3.15, "highest_NQR_line_MHz": 0.863}}}, "ground_state": {"method": "r²SCAN", "program": "dft", "energy_above_hull_meV_per_atom": 0, "magnetic_order": "none"}, "notes_on_the_results": {"notes": ["By Löwdin's projections in the DFT code, Au's d orbitals hold 9.58 electrons, and dxy + dx²−y² − (dxz + dyz)/2 − dz² is −0.02, with z along the axis of Vzz. These counts move charge from anions to cations, so they compare only between sites with like neighbours, and to about 0.03 electron. A positive imbalance makes Vzz more positive, but uneven p orbitals, which aren't counted, often outweigh it.", "The gradient at Au is less sure than the known error says. Those of linear gold(I) were 11 to 38% too small, and those of square-planar gold(III) up to 1.9 mm/s off, most of all where the measured one is near zero.", "At Ca and Al, a coarser mesh of k-points may change the gradient by up to a quarter, or by 0.04 × 10²¹ V/m² where it is small."]}, "run_times": {"this_property": ["r²SCAN single point with electric field gradients (12 atoms, 672 k-points): 52 s on 4 vCPUs (Intel Xeon).", "r²SCAN single point with electric field gradients on a coarser k-mesh as a check (12 atoms, 350 k-points): 16 s on 4 vCPUs (AMD EPYC).", "r²SCAN single point (12 atoms, 350 k-points): 7 s on 16 vCPUs (AMD EPYC).", "Together these used 6.4 vCPU-minutes."]}}